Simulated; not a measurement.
{"formula": "TaVGaC", "space_group": "P-6m2", "property": "magnetic ground state among collinear orders", "method": {"name": "r²SCAN", "program": "dft", "known_error": "On metals of V to Ni other than oxides and halides in our tests, it told rightly whether a magnet has a net moment or is an antiferromagnet in 82 of 96, made strong magnets' net moments 14% too large on average, and gave moments to 13 of 22 that have no magnetic order. Its competing phases and elements may have used any of our builds. Put on one zero, their energies agreed within 0.13 meV per atom in nine of ten, but about one magnetic run in fifty ended in another state."}, "notes": ["The moments are spins alone, and a site's is that within a sphere whose radius is about 0.4 of its atom's shortest bond.", "The values with spin–orbit coupling rest on a further run, with no atom moved and the spins started along c. All the others leave it out.", "Plain r²SCAN's moments in the antiferromagnetic metals that we tested were about right where the measured ones are large, but 1 to 2 μB too high where those are about 2 μB or less. Plain r²SCAN also gives moments, small or large, to many metals that have no magnetic order."], "caution": "Some of these results are doubtful; see the notes after them.", "values": {"magnetic_order": "antiferromagnetic", "kind_of_order_is_decided_in_this_method": false, "net_moment_μB_per_formula_unit": 0.0, "site_moments_μB": {"V": [0.38, -0.38]}, "with_spin_orbit": {"sizes_of_spin_moments_μB": {"V": 0.37}}, "without_it_on_the_same_k_points": {"sizes_of_spin_moments_μB": {"V": 0.37}}, "list_of_orders": [{"order": "the ground state's order (spins opposed in 2/3 of the V–V pairs at 3.03 Å, all at 4.12 Å and none at 9.04 Å)", "energy_meV_per_magnetic_atom": -1.3}, {"order": "spins opposed in 2/3 of the V–V pairs at 3.03 Å, all at 4.12 Å and all at 9.04 Å", "energy_meV_per_magnetic_atom": -0.5}, {"order": "parallel spins", "energy_meV_per_magnetic_atom": 0}, {"order": "spins opposed in none of the V–V pairs at 3.03 Å, all at 4.12 Å and all at 9.04 Å (0.2 μB on V)", "energy_meV_per_magnetic_atom": 0.5}]}, "structure": {"cell": {"a": 3.033, "c": 13.13}, "sites": [["Ta", "2g", 0, 0, 0.3329], ["V", "2h", "1/3", "2/3", 0.1567], ["Ga", "1a", 0, 0, 0], ["Ga", "1d", "1/3", "2/3", 0.5], ["C", "2i", "2/3", "1/3", 0.2354]], "relaxed_in": "r²SCAN", "starting_structure": "a calculated one from the Open Quantum Materials Database"}, "ground_state": {"method": "r²SCAN", "program": "dft", "energy_above_hull_meV_per_atom": 21}, "notes_on_the_results": {"notes": ["By their coarse meshes of k-points, the list's energies can be several meV off.", "The magnetic order is undecided, since the lowest states are too close to rank with confidence. One of them has a net moment of 0.3 μB per formula unit, and the values are for another. Spins are opposed in 2/3 of the V–V pairs at 3.03 Å and in all at 4.11 Å. DFT often gives a metal weak moments that the real one lacks, so this one's may not be real.", "This is the lowest state found from ten collinear starts. The list's distances and energies, per V, are from rougher runs with fewer k-points, on the structure relaxed from parallel spins. With the two compared states relaxed and with the full k-points, this state lies 2.3 meV per V below parallel spins. The list leaves out further states, from +1.1 up."]}}